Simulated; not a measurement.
{"formula": "BaAgIn2Sn", "space_group": "I4mm", "property": "plasma frequency and Fermi velocity", "method": {"name": "r²SCAN", "program": "The DFT code and BoltzTraP2 26.3.1", "known_error": "In our tests on 28 metals, its plasma frequencies missed the measured ones by 13% in the median and were mostly too high, most of all in the magnets Fe and FeSn, at 1.7 and 2.6 times the measured."}, "notes": ["BoltzTraP2 interpolated the bands from 338 irreducible k-points. The sums over the Fermi surface are at 300 K, without spin–orbit coupling. The plasma frequency is Drude's, unscreened. All electrons are taken to have one mean free path λ, which isn't calculated. Correlations that make electrons heavier are left out."], "values": {"plasma_frequency_eV": 3.65, "rms_fermi_velocity_1e5_m_per_s": 8.01, "resistivity_times_mean_free_path_1e-16_ohm_m2": 32.2, "lowest_plasma_frequency_eV": 1.69, "highest_plasma_frequency_eV": 4.31, "resistivity_times_mean_free_path_along_best_axis_1e-16_ohm_m2": 23.6, "resistivity_times_mean_free_path_along_worst_axis_1e-16_ohm_m2": 122}, "structure": {"cell": {"a": 4.792, "c": 12.408}, "sites": [["Ba", "2a", 0, 0, 0], ["Ag", "2a", 0, 0, 0.3849], ["In", "4b", 0, 0.5, 0.2609], ["Sn", "2a", 0, 0, 0.6095]], "relaxed_in": "r²SCAN", "starting_structure": "a calculated one from the Open Quantum Materials Database"}, "ground_state": {"method": "r²SCAN", "program": "dft", "energy_above_hull_meV_per_atom": 0, "magnetic_order": "none"}, "notes_on_the_results": {"notes": ["The plasma frequency is 4.31 eV in the ab plane and 1.69 along c, with a root mean square of 3.65. On their own k-mesh, these sums have 0.23 states per eV and atom at the Fermi level.", "The resistivity times λ is 23.6 × 10⁻¹⁶ Ω m² in the ab plane and 122 along c, with a harmonic mean of 32.2."]}, "run_times": {"this_property": ["r²SCAN single point with band energies, 2 runs (5 atoms, 400 k-points): 20 s (bands at 60 k-points) and 25 s (bands at 153 k-points) on 4 vCPUs (AMD EPYC).", "r²SCAN single point with band energies, 3 runs (5 atoms, 400 k-points): from 18 s (bands at 320 k-points) to 19 s (bands at 338 k-points) on 16 vCPUs (AMD EPYC), summing to 56 s.", "BoltzTraP2, band interpolation and Boltzmann transport, 3 runs (5 atoms, 4 bands): from 9 s (338 irreducible k-points) to 12 s (153 irreducible k-points) on 4 vCPUs (AMD EPYC), summing to 32 s.", "Together these used 20 vCPU-minutes."]}}